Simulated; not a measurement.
{"formula": "Fe5Ir", "space_group": "Cmmm", "property": "orbital make-up of the electronic states", "method": {"name": "r²SCAN, with Löwdin's projections of the states", "program": "our DFT code", "known_error": "In our tests on 61 crystals, our DFT code and VASP agreed within 0.05 eV on a centre and 1 point on a share nine times in ten, but another choice of orbitals often changes a share by 10 to 60% of itself, and typically moves a centre by 0.1 eV, or by 0.3 for an early metal's d and 0.7 for a metal's p."}, "notes": ["Our DFT code projects the states on free atoms' orbitals, made orthogonal by Löwdin's method, and our own script averages over energy, so counts and shares are approximate.", "A shell's centre is the mean energy of the middle 80% of its filled states, over all its element's atoms, and its marks are the means around their 10% and 90% points. Its count includes its share of the bonds, so a formally empty shell has one too.", "Energies are from the Fermi level, and states are counted down to −12 eV. A shell may have gaps between its marks, so its centre is a mean and needn't be a level. Weight in a distant band can pull a mark far out, and the centre too.", "Densities of states are of both spins, and are converged to about 5%, except beside narrow peaks and in dips. Those at the Fermi level are averaged over about 0.1 eV, so beside a steep edge they take in its tail.", "The rest of the states lies in shells that aren't named, such as most elements' outer s, or in no orbital, as between the atoms. Most metals' empty p shells aren't projected on, so their neighbours' counts and shares take in part of that weight.", "These states are calculated without spin–orbit coupling, which would split Ir 5d.", "The remaining notes are on the crystal's structure and ground state.", "r²SCAN puts the magnetic metals Cr, Fe and Co too low in energy beside many of their compounds, so one that has been made can seem unstable, most of all where that element is among its competing phases.", "The magnetic orders were compared without spin–orbit coupling, which is strong on Ir, and can change which is lowest.", "r²SCAN can give a metal moments that are too large, or that the real one lacks, and can choose the wrong order."], "structure": {"cell": {"a": 4.121, "b": 8.767, "c": 4.106}, "sites": [["Fe", "2a", 0, 0, 0], ["Fe", "4i", 0, 0.3301, 0], ["Fe", "4j", 0, 0.168, 0.5], ["Ir", "2c", 0.5, 0, 0.5]], "relaxed_in": "r²SCAN", "starting_structure": "a calculated one from the Alexandria database"}, "values": {"filled_shells": {"Fe 3d": {"electrons_per_atom": 6.7, "centre_eV": -2.5, "lower_mark_eV": -4.7, "upper_mark_eV": -0.7}, "Ir 5d": {"electrons_per_atom": 8.1, "centre_eV": -3.29, "lower_mark_eV": -5.3, "upper_mark_eV": -0.8}}, "states_at_the_fermi_level_per_eV_per_atom": 0.47, "mean_states_per_eV_per_atom_in_ranges_from_the_fermi_level": {"−1.5 to 0 eV": 1.37, "−0.3 to 0 eV": 0.77, "0 to 0.3 eV": 0.3, "0 to 1.5 eV": 0.5}, "shares_at_the_fermi_level_percent": {"Fe 3d": 77, "Ir 5d": 11, "the rest": 12}, "states_at_the_fermi_level_per_eV_per_atom_of_its_element": {"Fe 3d": 0.44, "Ir 5d": 0.32}}, "ground_state": {"method": "r²SCAN", "program": "our DFT code", "energy_above_hull_meV_per_atom": 2, "magnetic_order": "ferromagnetic"}, "notes_on_the_results": {"notes": ["Within 1.5 eV of the Fermi level the density of states, per eV and atom and averaged over about 0.1 eV, is highest (1.64) at −1.30 eV. It stays above half of that from −2.68 to −0.18 eV, which reaches beyond those 1.5 eV. Within 1.5 eV of the Fermi level it is lowest (0.26) at +0.25 eV."]}, "run_times": {"this_property": ["Our DFT code, r²SCAN single point with density of states (6 atoms, 900 k-points, 5,184-point k-mesh for the density of states, spin-polarised): 43 s on 16 vCPUs (AMD EPYC)."]}}